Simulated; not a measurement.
{"formula": "Y5Zn", "space_group": "P4/mmm", "property": "a calculation that gave no result", "of": {"calculation": "magnetocrystalline anisotropy", "settings": {"functional": "r2SCAN", "self-consistent": false}}, "method": {"name": "magnetocrystalline anisotropy, for the crystal as relaxed in r²SCAN", "program": "dft"}, "notes": ["The remaining notes are on the crystal's structure and ground state.", "r²SCAN can give a metal moments that are too large, or that the real one lacks, and can choose the wrong order."], "structure": {"cell": {"a": 3.643, "c": 13.527}, "sites": [["Y", "1a", 0, 0, 0], ["Y", "2g", 0, 0, 0.3705], ["Y", "2h", 0.5, 0.5, 0.1869], ["Zn", "1d", 0.5, 0.5, 0.5]], "relaxed_in": "r²SCAN", "starting_structure": "a calculated one from the Alexandria database"}, "ground_state": {"method": "r²SCAN", "program": "dft", "energy_above_hull_meV_per_atom": 51, "magnetic_order": "antiferromagnetic"}, "notes_on_the_results": {"notes": ["The anisotropy is not settled, since the spins' response to spin–orbit coupling could not be solved."]}, "run_times": {"this_calculation": ["r²SCAN single point with force-theorem magnetic anisotropy, stopped by an error, 2 runs (12 atoms, 98 k-points, spin-polarised): 67 s to 1.9 min each on 16 vCPUs (AMD EPYC)."]}}